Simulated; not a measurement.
{"formula": "Cs2ThCl6", "space_group": "P-3m1", "property": "orbital make-up of the electronic states", "method": {"name": "r²SCAN+rVV10, with Löwdin's projections of the states", "program": "our DFT code", "known_error": "In our tests on 61 crystals, our DFT code and VASP agreed within 0.05 eV on a centre and 1 point on a share nine times in ten, but another choice of orbitals often changes a share by 10 to 60% of itself, and typically moves a centre by 0.1 eV, or by 0.3 for an early metal's d and 0.7 for a metal's p."}, "notes": ["Our DFT code projects the states on free atoms' orbitals, made orthogonal by Löwdin's method, and our own script averages over energy, so counts and shares are approximate.", "A shell's centre is the mean energy of the middle 80% of its filled states, over all its element's atoms, and its marks are the means around their 10% and 90% points. Its count includes its share of the bonds, so a formally empty shell has one too.", "Energies are from the valence-band top, and states are counted down to −12 eV, or −17 for Cs 5p, Th 6d and Cl 3p. A shell may have gaps between its marks, so its centre is a mean and needn't be a level. Weight in a distant band can pull a mark far out, and the centre too.", "The shares of the highest filled and the lowest empty state are means over any states that are degenerate with them. Those within 0.3 eV can differ, since a flatter band nearby can outweigh that state.", "In reality the 5f states of Th are much changed by spin–orbit coupling and by correlation, which are left out, so their figures are only a rough guide.", "The rest of the states lies in shells that aren't named, such as most elements' outer s, or in no orbital, as between the atoms. Most metals' empty p shells aren't projected on, so their neighbours' counts and shares take in part of that weight.", "The empty d shell of Cs isn't projected on, so the other atoms' shares take in part of that weight.", "The d shell of Th is wide enough to take in part of the neighbours' states, so its weight in the filled states can be too high.", "The f shell of Th is empty in the free atom, so its count is mixed in from other states, and its weight in the filled states depends much on the projection.", "r²SCAN puts the empty f levels of Th too low, so their share of the lowest empty states can be too high.", "These states are calculated without spin–orbit coupling, which would split Cs 5p, Th 5f and Th 6d.", "The remaining notes are on the crystal's structure and ground state.", "A real form can lie above another if it is made at high pressure or temperature. DFT can also misrank two forms, as r²SCAN puts rutile above anatase, and hcp Co above bcc.", "The gap of a halide in r²SCAN+rVV10 is typically 25 to 35% too narrow, by our tests."], "caution": "The crystal's structure or ground state is in some doubt; see the notes after the results.", "structure": {"cell": {"a": 7.541, "c": 5.972}, "sites": [["Cs", "2d", "1/3", "2/3", 0.2624], ["Th", "1a", 0, 0, 0], ["Cl", "6i", 0.1718, 0.8282, 0.754]], "relaxed_in": "r²SCAN+rVV10", "starting_structure": "a measured one from the Crystallography Open Database"}, "values": {"filled_shells": {"Cs 5p": {"electrons_per_atom": 6.0, "centre_eV": -5.71, "lower_mark_eV": -5.8, "upper_mark_eV": -5.5}, "Th 6d": {"electrons_per_atom": 2.1, "centre_eV": null, "lower_mark_eV": null, "upper_mark_eV": -1.1}, "Th 5f": {"electrons_per_atom": 0.6, "centre_eV": -0.68, "lower_mark_eV": -1.2, "upper_mark_eV": -0.3}, "Cl 3p": {"electrons_per_atom": 5.5, "centre_eV": -0.95, "lower_mark_eV": -2.0, "upper_mark_eV": -0.2}}, "shares_within_0.3_eV_of_the_valence_band_top_percent": {"Cl 3p": 98, "Th 5f": 1, "the rest": 1}, "shares_within_0.3_eV_of_the_conduction_band_bottom_percent": {"Th 5f": 95, "Cl 3p": 2, "Th 6d": 1, "the rest": 2}, "shares_of_the_highest_filled_state_percent": {"Cl 3p": 100}, "shares_of_the_lowest_empty_state_percent": {"Th 5f": 97, "the rest": 3}}, "ground_state": {"method": "r²SCAN+rVV10", "program": "our DFT code", "energy_above_hull_meV_per_atom": 14, "magnetic_order": "none"}, "notes_on_the_results": {"notes": ["Part of Th 6d lies far down, among the s bands, which pull its lower mark down to −13.3 eV, and can pull its centre too, which comes out at −3.58 eV, so neither is given as a value.", "The highest energy at which Cs 5p holds most of the states is −5.63 eV, and the next band begins 3.30 eV above that.", "The remaining notes are on the crystal's structure and ground state.", "The crystal lies 14 meV per atom above another structure of this formula, one from our own calculations in space group C2/c."]}, "run_times": {"this_property": ["Our DFT code, r²SCAN+rVV10 single point with density of states (9 atoms, 80 k-points, 810-point k-mesh for the density of states): 14 s on 16 vCPUs (AMD EPYC)."]}}